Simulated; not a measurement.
{"formula": "Pd3Au2In3", "space_group": "P6_3/mcm", "property": "Bader charges", "method": {"name": "r²SCAN, with Bader's analysis of the density", "program": "our DFT code", "known_error": "In our tests on over 100 crystals, our DFT code's and VASP's mean charges of an element differed by 0.01 e in the median, and by about 0.3 e at most, in perchlorates, where our DFT code's match a calculation with all the electrons."}, "notes": ["A Bader charge is not an oxidation state: in a salt it's usually smaller, and in an alloy it also counts how the atoms share the space.", "Our own script averages the atoms' charges, and gives any maximum of the density on a bond between two like atoms of a non-metal or metalloid to those atoms.", "Electrons between the atoms, as in an electride, count as an atom's unless the density has a maximum there.", "The values leave out spin–orbit coupling."], "values": {"mean_charges_e": {"Pd": -0.48, "Au": -0.31, "In": 0.68}, "mean_basin_volumes_Å3": {"Pd": 18.3, "Au": 18.9, "In": 19.1}}, "structure": {"cell": {"a": 7.98, "c": 5.443}, "sites": [["Pd", "6g", 0.3729, 0, 0.25], ["Au", "4d", "1/3", "2/3", 0], ["In", "6g", 0.7272, 0, 0.25]], "relaxed_in": "r²SCAN", "starting_structure": "a calculated one from the Alexandria database"}, "ground_state": {"method": "r²SCAN", "program": "our DFT code", "energy_above_hull_meV_per_atom": 86, "magnetic_order": "none"}, "run_times": {"this_property": ["Our DFT code, r²SCAN single point with Bader charges (16 atoms, 441 k-points): 90 s on 4 vCPUs (Intel Xeon)."]}}